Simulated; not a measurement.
{"formula": "Ba3Sr4In4", "space_group": "Immm", "property": "magnetic moments under pressure", "method": {"name": "r²SCAN, from cells of slightly less and more volume with the shape and atoms relaxed, at 0 K", "program": "dft", "known_error": "In our tests of r²SCAN on three strongly magnetic metals, the net moment's fall with pressure was within 12% of the measured one in two of them, but three times too small in YFe₂, and in 29 crystals whose d ln m/d ln V was 1 or more, another meta-GGA found no magnetic order in half, and typically differed by a factor of two in the rest."}, "caution": "The crystal's structure or ground state is in some doubt; see the notes after the results.", "values": {"log_moment_slope_with_log_volume": 1.34, "hydrostatic_bulk_modulus_GPa": 19.9}, "structure": {"cell": {"a": 5.781, "b": 8.656, "c": 18.703}, "sites": [["Ba", "2a", 0, 0, 0], ["Ba", "4j", 0.5, 0, 0.3903], ["Sr", "8l", 0, 0.2826, 0.3255], ["In", "4h", 0, 0.1626, 0.5], ["In", "4i", 0, 0, 0.2001]], "relaxed_in": "r²SCAN", "starting_structure": "a calculated one from the Alexandria database"}, "ground_state": {"method": "r²SCAN", "program": "dft", "energy_above_hull_meV_per_atom": 48, "magnetic_order": "ferrimagnetic", "kind_of_order_is_decided_in_this_method": false}, "notes_on_the_results": {"notes": ["With 2% less and more volume (steps of 0.02 in ln V), and the shape and atoms relaxed, in the same magnetic order, the pressure changes by +0.41 and −0.38 GPa, which is a bulk modulus of 19.9 GPa. Each 1% of volume changes a by 0.22%, b by 0.52% and c by 0.27%.", "The integral of the spin density's size, which is 0.16 μB per atom, changes by −2.81% when squeezed and by +2.56% when stretched, so d ln m/d ln V is 1.34. The net moment changes by +0.058 and −0.047 μB per formula unit.", "The remaining notes are on the crystal's structure and ground state.", "The magnetic order is undecided, since a rougher run with opposed spins, which are slight within the atomic spheres, ended near or below parallel spins and wasn't followed up. DFT often gives a metal weak moments that the real one lacks, so this one's may not be real."]}, "run_times": {"this_property": ["r²SCAN relaxation in a fixed cell, 8 runs (11 atoms, 192 k-points, spin-polarised): from 39 s (3 steps) to 2.2 min (4 steps) on 16 vCPUs, summing to 10 min."]}}